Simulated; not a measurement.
{"formula": "Na3PaU2N6", "space_group": "C2/m", "property": "Bader charges", "method": {"name": "r²SCAN, with Bader's analysis of the density", "program": "our DFT code", "known_error": "In our tests on over 100 crystals, our DFT code's and VASP's mean charges of an element differed by 0.01 e in the median, and by about 0.3 e at most, in perchlorates, where our DFT code's match a calculation with all the electrons."}, "notes": ["A Bader charge is not an oxidation state: in a salt it's usually smaller, and in an alloy it also counts how the atoms share the space.", "Our own script averages the atoms' charges, and gives any maximum of the density on a bond between two like atoms of a non-metal or metalloid to those atoms.", "The values leave out spin–orbit coupling.", "The remaining notes are on the crystal's structure and ground state.", "Few compounds of Pa have been made, so a missing competing phase is likelier than usual.", "A partly filled 5f shell has several states in r²SCAN, and a calculation can end in one that is up to 0.1 eV per atom above the lowest, with another gap and another ranking of the magnetic orders. In our tests against measurement, r²SCAN bound U₂N₃ too strongly, by 0.12 to 0.15 eV per atom, though it had UN's formation energy right.", "The ground state's moments on uranium are the spins alone, without the orbital moments that spin–orbit coupling brings. The real moments on uranium, and their order, may be quite different, or they may vanish.", "r²SCAN puts the filled 5f levels of uranium too high and the empty ones too low, so the real gap may be much wider than r²SCAN's.", "The ground state's two gaps alone don't show whether spin–orbit coupling has inverted the bands.", "With spin–orbit coupling a gap in r²SCAN is usually too narrow, unless the bands are inverted, so it needn't be nearer the real one than the gap without.", "r²SCAN can choose the wrong magnetic order, or give one to a crystal that really has none."], "structure": {"cell": {"a": 6.127, "b": 10.613, "c": 5.984, "beta": 109.94}, "sites": [["Na", "2a", 0, 0, 0], ["Na", "4g", 0, 0.3299, 0], ["Pa", "2d", 0, 0.5, 0.5], ["U", "4h", 0, 0.1666, 0.5], ["N", "4i", 0.2245, 0, 0.6834], ["N", "8j", 0.2292, 0.3318, 0.683]], "relaxed_in": "r²SCAN", "starting_structure": "a calculated one from the Alexandria database"}, "values": {"mean_charges_e": {"Na": 0.84, "Pa": 2.5, "U": 2.35, "N": -1.62}, "mean_basin_volumes_Å3": {"Na": 9.2, "Pa": 17.4, "U": 17.1, "N": 17.3}}, "ground_state": {"method": "r²SCAN", "program": "our DFT code", "energy_above_hull_meV_per_atom": 0, "magnetic_order": "antiferromagnetic"}, "run_times": {"this_property": ["Our DFT code, r²SCAN single point with Bader charges (12 atoms, 252 k-points, spin-polarised): 1.7 min on 16 vCPUs (Intel Xeon)."]}}